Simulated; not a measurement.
{"formula": "VP4", "space_group": "C2/m", "property": "magnetic ordering temperature, exchange couplings and magnons", "method": {"name": "r²SCAN linear response, with a classical Monte Carlo", "program": "The DFT code and UppASD 6.0.2"}, "notes": ["The spins are turned slightly, with all the electrons free to relax, and the energy is mapped on E = −Σ J e·e over pairs of unit vectors, so a positive J favours parallel spins.", "The model leaves out anisotropy, which can hold a collinear order against a small gain.", "The Curie–Weiss temperature is much rougher than an ordering temperature, and can have the wrong sign where couplings compete.", "A coupling's neighbours are the number of such pairs that an atom of its first site has, on average.", "The remaining notes are on the crystal's structure and ground state.", "r²SCAN can give a metal moments that are too large, or that the real one lacks, and can choose the wrong order."], "caution": "Some of these results are doubtful; see the notes after them.", "values": {"neel_temperature_K": null, "mean_field_temperature_K": null, "curie_weiss_temperature_K": 9.3, "model_keeps_the_order": false, "magnon_bandwidth_meV": null, "mean_spins_with_what_they_induce_μB": {"V": 0.99}, "chief_couplings": [{"pair": "V–V", "distance_Å": 3.29, "neighbours": 2, "spins": "parallel", "J_meV": 17.5}, {"pair": "V–V", "distance_Å": 5.26, "neighbours": 4, "spins": "opposed", "J_meV": -5.7}, {"pair": "V–V", "distance_Å": 6.13, "neighbours": 4, "spins": "parallel", "J_meV": 3.5}, {"pair": "V–V", "distance_Å": 6.59, "neighbours": 2, "spins": "parallel", "J_meV": -3.2}, {"pair": "V–V", "distance_Å": 7.7, "neighbours": 4, "spins": "parallel", "J_meV": -2.2}, {"pair": "V–V", "distance_Å": 8.38, "neighbours": 4, "spins": "parallel", "J_meV": -1.9}]}, "structure": {"cell": {"a": 9.983, "b": 3.293, "c": 5.127, "beta": 108.56}, "sites": [["V", "2a", 0, 0, 0], ["P", "4i", 0.2278, 0, 0.341], ["P", "4i", 0.4359, 0, 0.2773]], "relaxed_in": "r²SCAN", "starting_structure": "a guess, made by putting other elements into another crystal's structure, and relaxing or resizing it with learned potentials"}, "ground_state": {"method": "r²SCAN", "program": "dft", "energy_above_hull_meV_per_atom": 50, "magnetic_order": "antiferromagnetic"}, "notes_on_the_results": {"notes": ["With all its spins parallel, the crystal lies 14 meV per spin above this order in r²SCAN, which is far less than in the model. So its spins don't follow the model, and none of these values can be relied on.", "In this calculation it is a metal.", "All of one atom's couplings add up to: V +60.7 meV. In such a sum each counts as positive where it favours this order. The model fades them out between 12 and 24 Å, and each sum is of the faded ones, though the chief couplings are given whole. In the model, parallel spins lie 29 meV per spin above this order, with the structure held.", "Cooled in UppASD, the model ends in a spiral or canted state, 0.49 meV per spin below this order. That gain is 1.6% of the cooled state's energy. In that state the V–V pairs at 8.38 Å that are parallel in this order have a mean cosine of +0.50, and the V–V pairs at 10.77 Å that are parallel in this order have a mean cosine of +0.10.", "In a classical Monte Carlo (UppASD) the cooled state orders at 141 K, against 238 K in mean field. Since that state isn't the collinear order that was calculated, neither of its temperatures is given as a value. Moments this small change their size as they turn, which the model leaves out, so the temperatures may be wrong by a factor of two or more.", "The response is on a k-mesh of 625 points, with a smearing of 0.1 eV.", "A metal's distant couplings converge slowly. In our test on 142 metals of up to 16 atoms, by the force theorem, a k-mesh 1.5 times as fine, with the couplings faded out by 36 Å, changed the mean-field temperature by a median 1%. It changed those stiffnesses and magnon speeds that we would give as values by a median 3%, and one in ten by over 14%, and it reversed the order's stability against small turns in 9 of the metals.", "The remaining notes are on the crystal's structure and ground state.", "The crystal lies 50 meV per atom above another structure of this formula, a measured one (COD 1536132) in space group C2/c."]}, "run_times": {"this_property": ["r²SCAN single point (10 atoms, 108 k-points, spin-polarised, light settings): 5 s on 4 vCPUs (Intel Xeon).", "r²SCAN single point with exchange couplings (10 atoms, 625 k-points, spin-polarised): 5.7 min on 8 vCPUs (Intel Xeon).", "UppASD, classical Heisenberg Monte Carlo temperature scan with the model's ground state (2 spins and 722 couplings per cell, supercells of some thousands of spins): 8.4 min on 2 vCPUs (AMD EPYC).", "Together these used 63 vCPU-minutes."]}}